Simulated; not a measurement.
{"fragment": "H", "formula": "H", "covered_by": "N*, 4 in the cell, or 3.7 a nm²", "face": "Ir(211)", "about": "Part of a network of reactions for the thermal atomic layer deposition of Ir on itself. The slab was cut from the crystal at rev-vdW-DF2's lattice (a = 3.859 Å), and is 8.5 Å thick, with its lowest 50% of atoms held. It has (111) terraces three atoms wide, between (100) steps. In rev-vdW-DF2's tests of this slab with Cl, CO and an adatom, a finer k-mesh than the energies' moved an energy of adsorption by up to 0.008 eV (0.4%), a wider cell (where the site was the same) by 0.009 eV (0.5%), and more held layers by 0.02 eV (1.2%), where the percentages are of those energies' mean size.", "method": "Plane-wave PAW DFT in our DFT code. rev-vdW-DF2 made the structures and vibrations, from starts that learned potentials proposed, and r²SCAN+rVV10, optB88-vdW and RPBE are single points on those structures. optB88-vdW is close kin to rev-vdW-DF2, so their agreement shows little. RPBE has no dispersion, so it binds large fragments too weakly, to the slab and to each other. A star marks what is adsorbed. Energies are electronic, with no zero-point energy unless they say so. PET-MAD ran with D3 dispersion. The slab is Ir72, with its lowest 36 atoms held, in a cell of 1.09 nm² by 22.5 Å, with a dipole correction. Its k-mesh is 2×2 shifted for structures and 3×3 shifted for energies, which are extrapolated from a Gaussian smearing of 0.2 eV. Each energy had a search for lower electronic states. rev-vdW-DF2's also tested for a magnet, and the other methods have spin only where it found one. In a bond or a structure the slab's atoms are marked (s) and the layer's (l), and z is from the slab's highest atom under the layer alone. Atoms count as bonded within 1.22 times the sum of their covalent radii plus 0.1 Å, and hollows of different stacking aren't told apart. Wavenumbers are with the slab held still, so by the reduced mass the stretch of a bond to one of its atoms is too low, by up to about half where that atom is much the lighter. The layer is held still too, so the stretch of a heavy atom's bond to one of its light atoms can be several times too low. The layer's copies are spectators, and whatever the equation names is added to them. Every structure has that same count, which stay whole on the slab but are arranged anew, and its energy is taken against the layer alone, as its own search arranged it, which needn't be the lowest way. What is added can squeeze the spectators into the rest of a small cell, which can cost more than on a wide face at this coverage. Only a metal atom that is added, bare or in a complex, may bond to spectators, and not if one of its ligands is their like. Any other bond to one counts as another species, and so as another step. Whether such a layer would form, or last at a process's temperature, isn't tested here.", "the_layer_alone_in_rev-vdW-DF2": {"copies_by_their_bonds": {"N to 2 Ir": 3, "N to 3 Ir": 1}}, "known_errors": ["Against 9 binding energies of H, O and small molecules on Ru, Rh and Ir, derived from measurements, the mean absolute error was 0.33 eV (29% of the mean size) in rev-vdW-DF2, 0.49 (43%) in r²SCAN+rVV10, 0.33 (29%) in optB88-vdW and 0.29 (25%) in RPBE. In rev-vdW-DF2, all of them were too strong. RPBE's error is mostly that of NH₃ and two alkanes, which it binds too weakly or not at all. In rev-vdW-DF2, 7 differences between them of over 0.2 eV (0.61 on average) were 25% off, and 100% had the right sign. So rev-vdW-DF2 missed our pass mark (0.2 eV and 25%, with differences under 50% off and 85% right in sign). Trends between faces are barely tested. No measured case had a halogen, a precursor or a large ligand, or was on Mo or a compound.", "That check is of clean faces. Among spectators only two values were checked, water's binding among O on Ru and CO's barrier to burning among O on Rh (with 0.44 of a layer, against the measured 0.5), and the mean absolute error was 0.18 eV (20% of the mean size) in rev-vdW-DF2, 0.33 (37%) in r²SCAN+rVV10, 0.18 (21%) in optB88-vdW and 0.27 (30%) in RPBE. These are too few for a pass.", "A lower arrangement may exist. A fragment that is no step's reactant has seldom had such a start.", "Of 161 random states and tops on covered faces, a search twice as long from another seed found one lower by over 0.1 eV for 29 (18%), by 1.12 eV at most, and only a higher one for 25. It found one for 1 of the 2 that had none.", "In 14 random cases with no spin in the narrower cells, VASP's r²SCAN+rVV10 gave the saddles' heights over their two ends within 0.008 eV of this program's on average (1.0% of their mean size), and 0.04 eV at worst."], "search": "The learned potential PET-MAD relaxed 68 starts, and then 32 changes to the lowest. Some were set aside, as it bonded to a spectator (3 starts). Another learned potential relaxed the lowest again. DFT relaxed 5 of the proposed structures.", "reaction": "0.5 H2(g) → H*", "its_energy_eV": {"covered": {"rev-vdW-DF2": -0.42, "r²SCAN+rVV10": -0.56, "optB88-vdW": -0.33, "RPBE": -0.27, "range": "0.29 eV, 73% of their mean size (0.23 eV without RPBE)", "signs": "agree"}, "clean": {"rev-vdW-DF2": -0.77, "r²SCAN+rVV10": -0.91, "optB88-vdW": -0.71, "RPBE": -0.65}}, "rise_from_the_clean_face_eV": {"rev-vdW-DF2": 0.35, "r²SCAN+rVV10": 0.35, "optB88-vdW": 0.38, "RPBE": 0.38, "range": "0.03 eV, 8% of their mean size (0.03 eV without RPBE)", "signs": "agree"}, "in_rev-vdW-DF2": {"bonded": "H to 2 Ir", "bonded_on_the_clean_face": "H to 2 Ir", "bonds_to_the_slab_Å": {"H1–Ir(s)": [1.72, 1.86]}, "bader_charge_e": -0.1, "work_function_eV": {"the_layer_alone": 6.01, "with_it": 5.92}, "wavenumbers_cm-1": "360 779 1574", "to_the_nearest_spectators_Å": ["H1–N(l) 2.78", "H1–N(l) 3.13", "H1–N(l) 5.61"], "structure_Å": "H1 0.00 0.00 0.99; Ir(s) -1.33 0.26 -0.06; Ir(s) 0.74 -1.40 0.01; N(l) 1.99 -1.92 1.27; N(l) -3.10 0.37 0.71; N(l) 1.07 5.50 0.70"}, "run_times": ["a search for a fragment's layers with the learned potential PET-MAD (96 atoms): 7,419 s on 16 vCPUs (AMD EPYC).", "anneals by molecular dynamics, and relaxations with a learned potential, and not DFT (76 atoms): 122 s on one shared H100.", "relaxations with a learned potential, and not DFT, 2 runs (76 to 77 atoms): 1 s each on one shared H100.", "rev-vdW-DF2 relaxation of a slab in our DFT code, 9 runs (76 to 77 atoms): 59 to 405 s each on 16 vCPUs (AMD EPYC, Intel Xeon).", "rev-vdW-DF2 single point on a slab in our DFT code, with a search for lower electronic states, 5 runs (76 to 77 atoms): 25 to 467 s each on 16 vCPUs (AMD EPYC, Intel Xeon).", "a search for a fragment's poses with the learned potential PET-MAD (73 atoms): 38 s on 16 vCPUs (AMD EPYC).", "a search for a fragment's poses among spectators with the learned potential PET-MAD (77 atoms): 186 s on 16 vCPUs (Intel Xeon).", "r²SCAN+rVV10 single point on a slab in our DFT code, with a search for lower electronic states, 2 runs (76 to 77 atoms): 134 to 166 s each on 16 vCPUs (AMD EPYC).", "optB88-vdW single point on a slab in our DFT code, with a search for lower electronic states, 2 runs (76 to 77 atoms): 44 to 156 s each on 16 vCPUs (AMD EPYC, Intel Xeon).", "RPBE single point on a slab in our DFT code, with a search for lower electronic states, 2 runs (76 to 77 atoms): 36 to 43 s each on 16 vCPUs (AMD EPYC).", "rev-vdW-DF2 force constants of an adsorbate by finite differences in our DFT code (77 atoms): 198 s on 16 vCPUs (Intel Xeon)."]}